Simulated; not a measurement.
{"formula": "Sc2Te3", "space_group": "P-1", "property": "refractive index and optical absorption", "method": {"name": "r²SCAN with spin–orbit coupling, by independent particles, with the shift that would give HSE06's gap without the coupling, and without excitons, local fields or phonons", "program": "dft", "known_error": "In our tests it missed 15 measured gaps of compounds of Tl, Pb or Bi by 0.4 eV on average, mostly too low, and eight refractive indices were 4% too high."}, "notes": ["Each transition is smeared by 0.1 eV, which limits how well an onset is placed.", "The remaining notes are on the crystal's structure and ground state.", "With spin–orbit coupling a gap in r²SCAN+rVV10 is usually too narrow, so it needn't be nearer the real one than the gap without."], "caution": "The crystal's structure or ground state is in some doubt; see the notes after the results.", "structure": {"cell": {"a": 7.132, "b": 7.134, "c": 13.719, "alpha": 94.88, "beta": 95.01, "gamma": 120.01}, "sites": [["Sc", "1a", 0, 0, 0], ["Sc", "1h", 0.5, 0.5, 0.5], ["Sc", "2i", 0.0821, 0.7492, 0.2458], ["Sc", "2i", 0.1693, 0.8359, 0.508], ["Sc", "2i", 0.3284, 0.6641, 0], ["Te", "2i", 0.042, 0.3739, 0.1272], ["Te", "2i", 0.1299, 0.1224, 0.3744], ["Te", "2i", 0.206, 0.5338, 0.6255], ["Te", "2i", 0.2926, 0.2917, 0.8751], ["Te", "2i", 0.3761, 0.0423, 0.1249], ["Te", "2i", 0.4507, 0.7869, 0.3745]], "relaxed_in": "r²SCAN+rVV10", "starting_structure": "a calculated one from the Materials Project"}, "values": {"refractive_index_at_long_wavelengths": 3.32, "electronic_permittivity": 11.0, "refractive_index_at_589_nm": 4.15, "refractive_index_at_589_nm_by_polarisation": {"nearly perpendicular to the ab plane": 3.83, "at 39° from a": 4.27, "at 9° from b": 4.33}, "birefringence_at_long_wavelengths": 0.051, "birefringence_at_589_nm": 0.504, "abbe_number": null, "onset_of_direct_absorption_at_1_per_μm_eV": 1.01, "onset_above_band_gap_eV": 0.55, "onset_of_direct_absorption_at_10_per_μm_eV": 1.75, "direct_absorption_at_589_nm_per_μm": 22, "efficiency_of_an_ideal_solar_cell_0.5_μm_thick_by_direct_absorption_percent": 8.0}, "ground_state": {"method": "r²SCAN+rVV10", "program": "dft", "energy_above_hull_meV_per_atom": 0, "magnetic_order": "none"}, "notes_on_the_results": {"notes": ["Every transition is moved up by 0.47 eV, which without the coupling would make the least direct gap 1.32 eV, as in HSE06. The coupling narrows r²SCAN's least direct gap by 0.30 eV, to 0.54 eV, which the shift makes 1.01 eV. It narrows r²SCAN's band gap by 0.30 eV, and the same change turns the 0.76 eV in HSE06 into 0.46 eV.", "Some polarisation reaches 1 per μm at 1.01 eV, and at 1.20 eV all of them do, a spread of 0.19 eV. The first polarisation lies perpendicular to the ab plane and the last nearly perpendicular to the ac plane, 78° apart. In between, the strongest absorption falls back to 1.4 per μm, at 1.16 eV.", "Up to 8 eV, the mean ε₂, smoothed by 0.1 eV, has a peak of 13 at 2.4 eV.", "Light of 589 nm lies above the direct gap, so the index there is the real part of a complex one, which we haven't tested and which can change fast with the wavelength. The mean index doesn't rise from 656 nm to 486, where it is 4.01 and 3.46, so it has no Abbe number.", "Sunlight (AM1.5G) offers 66.8 mA/cm² above the band gap of 0.46 eV, of which a film 500 nm thick on a mirror, with no reflection at its front, absorbs 44.1 by direct transitions. With only the radiative loss of a perfect absorber with that gap, a film's efficiency would be 8.0%. With so indirect a gap a real film also absorbs with a phonon's help, as silicon does, and could be far more efficient.", "Without the coupling, by the same functional and shift, absorption would reach 1 per μm at 1.33 eV, which is 0.57 eV above its band gap of 0.76 eV; the spread between polarisations would be 0.16 eV; at 589 nm the absorption would be 20 per μm and the index 4.22; a film's efficiency would be 14.5%.", "The onsets share the error of HSE06's gap. In our tests on 27 semiconductors to which it gave under 1 eV, HSE06 missed the measured gap by 0.2 eV on average.", "The remaining notes are on the crystal's structure and ground state.", "The ground state's band edges weren't searched for again with spin–orbit coupling, so its gap with that may be too wide.", "In r²SCAN+rVV10, a gap as narrow as this crystal's is often half the real one, or less."]}, "run_times": {"this_property": ["r²SCAN single point (20 atoms, 24 k-points): 22 s on 4 vCPUs (AMD EPYC).", "r²SCAN single point (20 atoms, 96 k-points): 27 s on 16 vCPUs (AMD EPYC).", "r²SCAN single point with band energies, 2 runs (20 atoms, 60 k-points): 25 s (bands at 43 k-points) and 47 s (bands at 138 k-points) on 16 vCPUs (AMD EPYC).", "HSE06 single point with band energies (20 atoms, 24 k-points, bands at 5 k-points): 64 s on 32 vCPUs (AMD EPYC).", "r²SCAN+SOC single point with band energies (20 atoms, 32 k-points, with a search for the band edges over many further k-points): 51 s on 16 vCPUs (AMD EPYC).", "r²SCAN+SOC single point with independent-particle optics (20 atoms, 24 k-points, 192-point k-mesh for the optics, 570 bands): 12 min on 16 vCPUs (AMD EPYC).", "r²SCAN single point with independent-particle optics, 2 runs (20 atoms, 285 bands): 1.8 min (24 k-points, 192-point k-mesh for the optics) and 1.9 min (75 k-points, k·p interpolation between the k-points) on 16 vCPUs (AMD EPYC).", "Together these used 5.4 vCPU-hours."]}}